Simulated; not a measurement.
{"formula": "KNa3Au2Bi2", "space_group": "Pm", "property": "band gap", "method": {"name": "HSE06, without phonons or spin–orbit coupling, but for the values that name the coupling", "program": "dft", "known_error": "In our tests on 56 compounds of Tl, Pb or Bi, HSE06 without spin–orbit coupling missed the measured gap by 0.5 eV on average, and was usually too wide."}, "notes": ["The change that spin–orbit coupling makes to the gap is from HSE06 made self-consistent with it.", "In our tests on 16 gaps under 4 eV, HSE06 with the coupling was 0.2 eV narrower than measured on average, and it can be 1 eV narrower in an ionic crystal.", "Coordinates of k are in the reciprocal axes of the conventional cell.", "The remaining notes are on the crystal's structure and ground state.", "The ground state's two gaps alone don't show whether spin–orbit coupling has inverted the bands."], "caution": "Some of these results are doubtful; see the notes after them.", "structure": {"cell": {"a": 5.933, "b": 5.928, "c": 6.576, "beta": 103.38}, "sites": [["K", "1a", 0, 0, 0], ["Na", "1a", 0.3826, 0, 0.6667], ["Na", "1b", 0.0639, 0.5, 0.3009], ["Na", "1b", 0.6841, 0.5, 0.6203], ["Au", "2c", 0.5425, 0.2527, 0.1533], ["Bi", "1a", 0.8249, 0, 0.4637], ["Bi", "1b", 0.2512, 0.5, 0.8425]], "relaxed_in": "r²SCAN+rVV10", "starting_structure": "a calculated one from the Open Quantum Materials Database"}, "values": {"band_gap_eV": 0.71, "gap_type": "indirect", "valence_top_at": "zone-boundary point k = (0.5, 0, −0.5)", "conduction_bottom_at": "Γ", "least_direct_gap_eV": 0.95, "least_direct_gap_at": "zone-boundary point k = (0.5, 0, −0.5)", "band_gap_with_spin_orbit_eV": 0.45, "least_direct_gap_with_spin_orbit_eV": 0.71}, "ground_state": {"method": "r²SCAN+rVV10", "program": "dft", "energy_above_hull_meV_per_atom": 18, "band_gap_eV": 0.56, "band_gap_with_spin_orbit_eV": 0.32, "magnetic_order": "none"}, "notes_on_the_results": {"notes": ["In so narrow a gap the coupling may have inverted the bands, which this calculation doesn't check."]}, "run_times": {"this_property": ["HSE06 single point with band energies, 3 runs (8 atoms): from 29 s (30 k-points, bands at 8 k-points) to 44 s (80 k-points, bands at 6 k-points) on 16 vCPUs (Intel Xeon), summing to 1.9 min.", "HSE06+SOC single point with band energies (8 atoms, 54 k-points, bands at 2 k-points): 4.5 min on 16 vCPUs (Intel Xeon).", "Together these used 1.7 vCPU-hours."]}}